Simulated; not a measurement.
{"formula": "Mg4Au3Sn", "space_group": "R-3m", "property": "electric field gradients and quadrupole couplings", "method": {"name": "r²SCAN", "program": "dft", "known_error": "In our tests on 74 crystals, 83 quadrupole couplings of various elements lay typically 10% from the measured ones, and within 25% four times in five, though small ones can be far off."}, "notes": ["Spin–orbit coupling is left out, which can move the gradients at and beside Au and Sn. In our tests it moved some heavy elements' by next to nothing, and Bi's in Bi₂Se₃ by over half."], "caution": "Some of these results are doubtful; see the notes after them.", "values": {"sites": null}, "structure": {"cell": {"a": 4.714, "c": 23.391}, "sites": [["Mg", "6c", 0, 0, 0.1178], ["Mg", "6c", 0, 0, 0.3697], ["Au", "3a", 0, 0, 0], ["Au", "6c", 0, 0, 0.2494], ["Sn", "3b", 0, 0, 0.5]], "relaxed_in": "r²SCAN", "starting_structure": "a calculated one from the Alexandria database"}, "ground_state": {"method": "r²SCAN", "program": "dft", "energy_above_hull_meV_per_atom": 73, "magnetic_order": "none"}, "notes_on_the_results": {"notes": ["The gradients are for atoms at rest. Vzz is the tensor's principal value of largest size, in 10²¹ V/m², and η its asymmetry. C_Q is the size of eQVzz/h, for ¹⁹⁷Au, which has spin 3/2 and Q = +547 mb (Stone, IAEA, INDC(NDS)-0833, 2021). A site's number counts its element's sites in the structure's order. None is given as a value, since a gradient at Au didn't settle.", "The gradient at Au1 didn't settle, since its Vzz of about −0.15 changes by 0.29 on a coarser mesh of k-points.", "At Au2, Vzz = +0.73 along c (towards a neighbouring Mg) and η = 0, so ¹⁹⁷Au has C_Q = 9.67 MHz and its NQR line at 4.83 MHz. A coarser mesh of k-points changes it by 13%.", "By Löwdin's projections, Au2's d orbitals hold 9.81 electrons, and dxy + dx²−y² − (dxz + dyz)/2 − dz² is 0.00, with z along the axis of Vzz. These counts move charge from anions to cations, so they compare only between sites with like neighbours, and to about 0.03 electron. A positive imbalance makes Vzz more positive, but uneven p orbitals, which aren't counted, often outweigh it.", "Vzz at other sites: Mg1 −0.02, Mg2 +0.28, Sn +2.74.", "At another element's site that isn't called unsure, a coarser mesh of k-points may change the gradient by up to a quarter, or by 0.04 × 10²¹ V/m² where it is small."]}, "run_times": {"this_property": ["r²SCAN single point with electric field gradients, 2 runs (8 atoms, 800 eV cutoff): 18 s (1,372 k-points) and 32 s (2,916 k-points) on 16 vCPUs (AMD EPYC).", "r²SCAN single point (8 atoms, 784 k-points): 24 s on 4 vCPUs (AMD EPYC).", "Together these used 15 vCPU-minutes."]}}